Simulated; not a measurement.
{"formula": "Sc4Pt2Au", "space_group": "R-3m", "property": "Mössbauer parameters", "of": {"nucleus": "197Au"}, "method": {"name": "r²SCAN", "program": "dft", "known_error": "Those of linear gold(I) were 11 to 38% too small, and those of square-planar gold(III) up to 1.9 mm/s off, most of all where the measured one is near zero."}, "notes": ["Spin–orbit coupling is left out, which can move the gradients at and beside Pt and Au. In our tests it moved some heavy elements' by next to nothing, and Bi's in Bi₂Se₃ by over half.", "The line was fitted to shifts from −1.47 to +2.45 mm/s, so one outside that range may be further off."], "structure": {"cell": {"a": 4.64, "c": 22.506}, "sites": [["Sc", "6c", 0, 0, 0.1287], ["Sc", "6c", 0, 0, 0.3799], ["Pt", "6c", 0, 0, 0.2499], ["Au", "3a", 0, 0, 0]], "relaxed_in": "r²SCAN", "starting_structure": "a calculated one from the Alexandria database"}, "values": {"sites": {"Au": {"isomer_shift_mm_per_s": null, "quadrupole_splitting_mm_per_s": 0.01, "Vzz_1e21_V_per_m2": 0.104, "asymmetry": 0, "Vzz_axis": "along c (towards a neighbouring Sc)"}}}, "ground_state": {"method": "r²SCAN", "program": "dft", "energy_above_hull_meV_per_atom": 42, "magnetic_order": "none"}, "notes_on_the_results": {"notes": ["The parameters are for atoms at rest. Velocities are for the γ ray of 77.3 keV. The splitting has the sign of eQVzz, for the ground level's tabulated quadrupole moment Q of +547 mb (Stone, IAEA, INDC(NDS)-0833, 2021).", "At Au the isomer shift comes out as +5.34 mm/s.", "By Löwdin's projections in the DFT code, Au's d orbitals hold 9.57 electrons, and dxy + dx²−y² − (dxz + dyz)/2 − dz² is 0.00, with z along the axis of Vzz. These counts move charge from anions to cations, so they compare only between sites with like neighbours, and to about 0.03 electron. A positive imbalance makes Vzz more positive, but uneven p orbitals, which aren't counted, often outweigh it.", "The isomer shift is against a source in Pt, from the density at the nucleus by a straight line that is fitted to the measured shifts of 12 sites. It misses those by nearly a fifth of their range, so the shift isn't given as a value."]}, "run_times": {"this_property": ["r²SCAN single point with electric field gradients (7 atoms, 2,916 k-points): 58 s on 4 vCPUs (Intel Xeon).", "r²SCAN single point with electric field gradients on a coarser k-mesh as a check (7 atoms, 1,372 k-points): 59 s on 4 vCPUs (Intel Xeon).", "r²SCAN single point (7 atoms, 784 k-points): 21 s on 4 vCPUs (AMD EPYC).", "Together these used 9.2 vCPU-minutes."]}}